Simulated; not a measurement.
{"formula": "Cs2PdSeS", "space_group": "Imm2", "property": "Bader charges", "method": {"name": "r²SCAN+rVV10, with Bader's analysis of the density", "program": "our DFT code", "known_error": "In our tests on over 100 crystals, our DFT code's and VASP's mean charges of an element differed by 0.01 e in the median, and by about 0.3 e at most, in perchlorates, where our DFT code's match a calculation with all the electrons."}, "notes": ["A Bader charge is not an oxidation state: in a salt it's usually smaller, and in an alloy it also counts how the atoms share the space.", "Our own script averages the atoms' charges, and gives any maximum of the density on a bond between two like atoms of a non-metal or metalloid to those atoms.", "The remaining notes are on the crystal's structure and ground state.", "The gap in r²SCAN+rVV10 is typically 20 to 30% too narrow, by our tests."], "structure": {"cell": {"a": 3.763, "b": 10.495, "c": 7.627}, "sites": [["Cs", "4d", 0, 0.1915, 0], ["Pd", "2a", 0, 0, 0.4805], ["Se", "2b", 0, 0.5, 0.1949], ["S", "2b", 0, 0.5, 0.7835]], "relaxed_in": "r²SCAN+rVV10", "starting_structure": "a calculated one from the Open Quantum Materials Database"}, "values": {"mean_charges_e": {"Cs": 0.76, "Pd": 0.14, "Se": -0.77, "S": -0.89}, "mean_basin_volumes_Å3": {"Cs": 34.9, "Pd": 21.6, "Se": 31.2, "S": 28.0}}, "ground_state": {"method": "r²SCAN+rVV10", "program": "our DFT code", "energy_above_hull_meV_per_atom": 5, "magnetic_order": "none"}, "run_times": {"this_property": ["Our DFT code, r²SCAN+rVV10 single point with Bader charges (5 atoms, 288 k-points): 29 s on 4 vCPUs (Intel Xeon)."]}}